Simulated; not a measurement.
{"formula": "Mn2TaSi", "space_group": "Fm-3m", "property": "magnetic moments under pressure", "method": {"name": "r²SCAN, from cells of slightly less and more volume with the shape and atoms relaxed, at 0 K", "program": "dft", "known_error": "In our tests of r²SCAN on three strongly magnetic metals, the net moment's fall with pressure was within 12% of the measured one in two of them, but three times too small in YFe₂, and in 29 crystals whose d ln m/d ln V was 1 or more, another meta-GGA found no magnetic order in half, and typically differed by a factor of two in the rest."}, "notes": ["The values leave out spin–orbit coupling.", "The remaining notes are on the crystal's structure and ground state.", "r²SCAN can give a metal moments that are too large, or that the real one lacks, and can choose the wrong order."], "values": {"log_moment_slope_with_log_volume": 1.38, "hydrostatic_bulk_modulus_GPa": 257}, "structure": {"cell": {"a": 5.83}, "sites": [["Mn", "8c", 0.25, 0.25, 0.25], ["Ta", "4a", 0, 0, 0], ["Si", "4b", 0.5, 0.5, 0.5]], "relaxed_in": "r²SCAN", "starting_structure": "a calculated one from the Alexandria database"}, "ground_state": {"method": "r²SCAN", "program": "dft", "energy_above_hull_meV_per_atom": 171, "magnetic_order": "ferromagnetic"}, "notes_on_the_results": {"notes": ["With 2% less and more volume (steps of 0.02 in ln V), and the shape and atoms relaxed, in the same magnetic order, the pressure changes by +5.36 and −4.93 GPa, which is a bulk modulus of 257 GPa.", "The integral of the spin density's size, which is 0.41 μB per atom, changes by −2.69% when squeezed and by +2.81% when stretched, so d ln m/d ln V is 1.38. The net moment doesn't change."]}, "run_times": {"this_property": ["r²SCAN relaxation in a fixed cell, 3 runs (4 atoms, 16×16×16 k-mesh, spin-polarised, 1 step): 6 to 7 s each on 16 vCPUs (Intel Xeon), summing to 20 s."]}}